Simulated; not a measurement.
{"formula": "Sr4Pt2Ga3", "space_group": "C2/m", "property": "electric field gradients and quadrupole couplings", "method": {"name": "r²SCAN", "program": "dft", "known_error": "These runs use's own PAW data, which differ from the ground state's."}, "notes": ["The gradients are for atoms at rest. Vzz is the tensor's principal value of largest size. A coupling is the size of eQVzz/h, for the isotope's tabulated quadrupole moment Q (Stone, IAEA, INDC(NDS)-0833, 2021). A site's number counts its element's sites in the structure's order.", "Spin–orbit coupling is left out, which can move the gradients at and beside Pt. In our tests it moved some heavy elements' by next to nothing, and Bi's in Bi₂Se₃ by over half.", "We haven't compared a gradient at Pt with measurement, so the known error doesn't cover it."], "caution": "Some of these results are doubtful; see the notes after them.", "structure": {"cell": {"a": 16.712, "b": 4.099, "c": 7.511, "beta": 108.54}, "sites": [["Sr", "4i", 0.2321, 0, 0.1893], ["Sr", "4i", 0.4236, 0, 0.6185], ["Pt", "4i", 0.4094, 0, 0.0488], ["Ga", "2a", 0, 0, 0], ["Ga", "4i", 0.0991, 0, 0.7511]], "relaxed_in": "r²SCAN", "starting_structure": "a calculated one from the Alexandria database"}, "values": {"sites": {"Sr1": {"Vzz_1e21_V_per_m2": 4.99, "asymmetry": 0.89, "isotope": "87Sr", "quadrupole_coupling_size_MHz": 36.8, "highest_NQR_line_MHz": 5.72}, "Sr2": {"Vzz_1e21_V_per_m2": -5.0, "asymmetry": 0.37, "isotope": "87Sr", "quadrupole_coupling_size_MHz": 36.8, "highest_NQR_line_MHz": 6.07}, "Pt": {"Vzz_1e21_V_per_m2": 16.0, "asymmetry": 0.16, "Vzz_axis": "at 72° to its shortest bond (to Ga)"}, "Ga1": {"Vzz_1e21_V_per_m2": 8.83, "asymmetry": 0.65, "isotope": "69Ga", "quadrupole_coupling_size_MHz": 36.5, "highest_NQR_line_MHz": 19.5}, "Ga2": {"Vzz_1e21_V_per_m2": 4.37, "asymmetry": 0.74, "isotope": "69Ga", "quadrupole_coupling_size_MHz": 18.1, "highest_NQR_line_MHz": 9.83}}}, "ground_state": {"method": "r²SCAN", "program": "dft", "energy_above_hull_meV_per_atom": 89, "magnetic_order": "none"}, "notes_on_the_results": {"notes": ["By Löwdin's projections in the DFT code, Pt's d orbitals hold 9.03 electrons, and dxy + dx²−y² − (dxz + dyz)/2 − dz² is −0.11, with z along the axis of Vzz. These counts move charge from anions to cations, so they compare only between sites with like neighbours, and to about 0.03 electron. A positive imbalance makes Vzz more positive, but uneven p orbitals, which aren't counted, often outweigh it.", "The gradient at Pt is what is left of large parts that cancel.", "At Sr1, Sr2, Ga1 and Ga2, a coarser mesh of k-points may change the gradient by up to a quarter, or by 0.04 × 10²¹ V/m² where it is small.", "Where the asymmetry is near 1, Vzz's sign and axis say little."]}, "run_times": {"this_property": ["r²SCAN single point with electric field gradients (9 atoms, 1,760 k-points): 61 s on 16 vCPUs (Intel Xeon).", "r²SCAN single point with electric field gradients on a coarser k-mesh as a check (9 atoms, 864 k-points): 85 s on 4 vCPUs (Intel Xeon).", "r²SCAN single point (9 atoms, 432 k-points): 18 s on 16 vCPUs (AMD EPYC).", "Together these used 27 vCPU-minutes."]}}